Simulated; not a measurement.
{"formula": "Li2Sn3(P2O7)2", "space_group": "P-1", "property": "Mössbauer parameters", "of": {"nucleus": "119Sn"}, "method": {"name": "r²SCAN", "program": "dft", "known_error": "In our tests its isomer shifts missed 27 measured ones by 0.12 mm/s on average, and its splittings were typically a quarter off, and too large for tin(II)."}, "notes": ["The parameters are for atoms at rest. Velocities are for the γ ray of 23.87 keV. The splitting has the sign of eQVzz, for the excited level's tabulated quadrupole moment Q of −132 mb (Stone, IAEA, INDC(NDS)-0833, 2021). A site's number counts its element's sites in the structure's order.", "The isomer shift is against CaSnO₃ or SnO₂, from the density at the nucleus by a straight line that is fitted to the measured shifts of 27 sites. How well it ranks similar crystals hasn't been tested.", "Spin–orbit coupling is left out, which can move the gradients at and beside Sn. In our tests it moved some heavy elements' by next to nothing, and Bi's in Bi₂Se₃ by over half.", "The remaining notes are on the crystal's structure and ground state.", "The gap in r²SCAN is typically 20 to 30% too narrow, by our tests."], "values": {"sites": {"Sn1": {"isomer_shift_mm_per_s": 4.53, "quadrupole_splitting_mm_per_s": 0.72, "Vzz_1e21_V_per_m2": -8.44, "asymmetry": 0.4, "Vzz_axis": "at 14° to its shortest bond (to O)"}, "Sn2": {"isomer_shift_mm_per_s": 3.69, "quadrupole_splitting_mm_per_s": 1.91, "Vzz_1e21_V_per_m2": -22.3, "asymmetry": 0.42, "Vzz_axis": "at 38° to its shortest bond (to O)"}}, "mean_isomer_shift_mm_per_s": 3.97}, "structure": {"cell": {"a": 6.265, "b": 7.417, "c": 8.149, "alpha": 104.9, "beta": 99.44, "gamma": 112.54}, "sites": [["Li", "2i", 0.2789, 0.9551, 0.6982], ["Sn", "1a", 0, 0, 0], ["Sn", "2i", 0.3329, 0.539, 0.2979], ["P", "2i", 0.0747, 0.2508, 0.6713], ["P", "2i", 0.3476, 0.6889, 0.9378], ["O", "2i", 0.055, 0.0737, 0.7373], ["O", "2i", 0.1591, 0.7831, 0.448], ["O", "2i", 0.1457, 0.4488, 0.8527], ["O", "2i", 0.2431, 0.8201, 0.8739], ["O", "2i", 0.2853, 0.3125, 0.5911], ["O", "2i", 0.3979, 0.7409, 0.1394], ["O", "2i", 0.429, 0.3005, 0.12]], "relaxed_in": "r²SCAN", "starting_structure": "a calculated one from the Materials Project"}, "ground_state": {"method": "r²SCAN", "program": "dft", "energy_above_hull_meV_per_atom": 63, "magnetic_order": "none"}, "notes_on_the_results": {"notes": ["By Löwdin's projections, Sn1's valence shell holds 1.89 s and 1.02 p electrons, of which the p orbital along the axis of Vzz holds 0.37 electrons, and the two across it 0.32 each on average; Sn2's valence shell holds 1.78 s and 1.18 p electrons, of which the p orbital along the axis of Vzz holds 0.53 electrons, and the two across it 0.33 each on average. These counts move charge from anions to cations, so they compare only between sites with like neighbours, and to about 0.03 electron. In our tests such counts followed large changes of a gradient, but not always those of about 10%. In a few test crystals an s electron was worth about +3.6 mm/s of shift, and a p electron −0.4.", "The remaining notes are on the crystal's structure and ground state.", "Another structure of this formula, one from the Materials Project in space group P-1 too but with its atoms arranged differently, lies 21 meV per atom below the crystal."]}, "run_times": {"this_property": ["r²SCAN single point with electric field gradients (23 atoms, 120 k-points): 16 s on 16 vCPUs (Intel Xeon).", "r²SCAN single point (23 atoms, 120 k-points): 19 s on 16 vCPUs (Intel Xeon).", "Together these used 9.3 vCPU-minutes."]}}